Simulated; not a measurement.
{"formula": "Ge5SbTe7", "space_group": "Cm", "property": "relaxed structure and formation energy", "method": {"name": "r²SCAN+rVV10", "program": "dft", "known_error": "On compounds with a large volume per atom in our tests, it missed measured formation enthalpies by 0.06 eV per atom and volumes by 1.7% on average. Its competing phases and elements may have used any of our builds. Put on one zero, their energies agreed within 0.13 meV per atom in nine of ten, but about one magnetic run in fifty ended in another state."}, "notes": ["The values with spin–orbit coupling rest on a further run, with no atom moved. All the others leave it out.", "The hull is built from a list of measured and predicted phases of these elements, in the same method. Most of those were relaxed by a learned potential and then loosely by DFT, which in a few left the potential's cell as it was.", "The states at the Fermi level are averaged over about 0.1 eV.", "A label such as Ge1 counts that element's sites, in the structure's order.", "The formation energy is relative to diamond Ge, rhombohedral Sb and trigonal Te.", "Our list of phases has no other structure of this formula, so none was compared."], "values": {"formation_energy_eV_per_atom": -0.024, "energy_above_hull_meV_per_atom": 59, "cohesive_energy_eV_per_atom": 3.15, "band_gap_eV": 0.0, "states_at_fermi_level_per_eV_per_atom": 0.41, "unenhanced_sommerfeld_coefficient_mJ_per_K2_per_mol_of_atoms": 0.97, "density_g_per_cm3": 6.27, "volume_Å3_per_atom": 28.09, "magnetic_order": "none", "formation_energy_with_spin_orbit_eV_per_atom": -0.021, "band_gap_with_spin_orbit_eV": 0.0, "states_at_fermi_level_with_spin_orbit_per_eV_per_atom": 0.39, "dimensions_of_bonding": 3, "is_polar": true, "nearest_neighbours_Å": {"Ge–Te": 2.76, "Sb–Te": 2.89}, "neighbours": {"Ge1, Ge2, Ge5, Ge8 and Ge10": "6 Te at 2.79 to 3.18 Å [GeTe₆ octahedron, uneven bonds, angles 81 to 95°]", "Ge3 and Ge7": "6 Te (3 at 2.76 to 2.80 and 3 at 3.15 to 3.20 Å)", "Ge4": "6 Te at 2.87 to 2.99 Å [GeTe₆ octahedron]", "Ge6": "6 Te at 2.81 to 3.08 Å [GeTe₆ octahedron, angles 85 to 94°]", "Ge9": "6 Te at 2.79 to 3.28 Å [GeTe₆ octahedron, uneven bonds, angles 83 to 95°]", "Sb1": "6 Te (2 at 2.95, 2 at 3.11 and 2 at 3.49 Å) [1 more Te at 3.81 Å]", "Sb2": "5 Te (1 at 2.89, 2 at 2.92 and 2 at 3.26 Å) [2 more Te at 3.91 Å]", "Te1, Te5 and Te6": "6 Ge at 2.83 to 3.15 Å", "Te2": "6 Ge (3 at 2.80 to 2.81 and 3 at 3.18 to 3.20 Å)", "Te3 and Te4": "2 Ge at 2.90 to 3.19 Å and 2 Sb at 2.92 to 2.95 Å", "Te7": "3 Ge (1 at 2.77 and 2 at 2.79 Å)", "Te8": "3 Ge (1 at 2.82 and 2 at 2.87 Å) and 2 Sb at 3.26 Å", "Te9": "5 Ge (1 at 2.79, 2 at 2.84 and 2 at 3.18 Å)", "Te10": "5 Ge (2 at 2.81, 1 at 2.93 and 2 at 3.06 Å)", "Te11": "1 Sb at 2.89 Å and 5 Ge (2 at 2.99, 2 at 3.08 and 1 at 3.28 Å)", "Te12": "5 Ge (2 at 2.76, 1 at 3.04 and 2 at 3.15 Å)", "Te13": "3 Ge at 2.80 Å and 2 Sb at 3.49 Å", "Te14": "3 Ge (1 at 2.79 and 2 at 3.05 Å) and 2 Sb at 3.11 Å"}, "shortest_distances_of_other_pairs_Å": {"Ge–Ge": 3.97}, "lowest_mixture_of_other_formulas": [{"formula": "GeTe", "space_group": "R-3m", "share_of_atoms": 0.615, "formation_energy_eV_per_atom": -0.069, "structure_is_from": "Alexandria"}, {"formula": "GeSbTe3", "space_group": "R-3", "share_of_atoms": 0.385, "formation_energy_eV_per_atom": -0.108, "structure_is_by_analogy": true}], "energy_above_that_mixture_meV_per_atom": 59}, "structure": {"cell": {"a": 13.986, "b": 4.126, "c": 25.34, "beta": 92.38}, "sites": [["Ge", "2a", 0, 0, 0], ["Ge", "2a", -0.0019, 0, 0.3467], ["Ge", "2a", 0.1555, 0, 0.7847], ["Ge", "2a", 0.1744, 0, 0.5656], ["Ge", "2a", 0.2779, 0, 0.2761], ["Ge", "2a", 0.2804, 0, 0.06], ["Ge", "2a", 0.4405, 0, 0.8441], ["Ge", "2a", 0.4612, 0, 0.497], ["Ge", "2a", 0.7227, 0, 0.4135], ["Ge", "2a", 0.7266, 0, 0.9187], ["Sb", "2a", 0.5396, 0, 0.1708], ["Sb", "2a", 0.889, 0, 0.6428], ["Te", "2a", 0.0838, 0, 0.4603], ["Te", "2a", 0.0984, 0, 0.8892], ["Te", "2a", 0.1897, 0, 0.1688], ["Te", "2a", 0.2535, 0, 0.6732], ["Te", "2a", 0.3516, 0, 0.3879], ["Te", "2a", 0.3769, 0, 0.962], ["Te", "2a", 0.5342, 0, 0.7499], ["Te", "2a", 0.5482, 0, 0.5994], ["Te", "2a", 0.6234, 0, 0.3157], ["Te", "2a", 0.6562, 0, 0.0259], ["Te", "2a", 0.8157, 0, 0.5344], ["Te", "2a", 0.8203, 0, 0.8127], ["Te", "2a", 0.9008, 0, 0.248], ["Te", "2a", 0.9265, 0, 0.1006]], "relaxed_in": "r²SCAN+rVV10", "before_relaxation": {"source": "a calculated one from the Alexandria database", "space_group": "Cm", "cell": {"a": 14.299, "b": 4.189, "c": 25.285, "beta": 92.24}, "sites": [["Ge", "2a", 0, 0, 0], ["Ge", "2a", 0.0002, 0, 0.3463], ["Ge", "2a", 0.157, 0, 0.7837], ["Ge", "2a", 0.1773, 0, 0.5667], ["Ge", "2a", 0.2782, 0, 0.2756], ["Ge", "2a", 0.2791, 0, 0.0618], ["Ge", "2a", 0.4401, 0, 0.845], ["Ge", "2a", 0.4622, 0, 0.4963], ["Ge", "2a", 0.7233, 0, 0.4128], ["Ge", "2a", 0.7282, 0, 0.9176], ["Sb", "2a", 0.5377, 0, 0.1726], ["Sb", "2a", 0.8928, 0, 0.6428], ["Te", "2a", 0.0834, 0, 0.4595], ["Te", "2a", 0.101, 0, 0.889], ["Te", "2a", 0.1847, 0, 0.1687], ["Te", "2a", 0.2585, 0, 0.6732], ["Te", "2a", 0.3511, 0, 0.3869], ["Te", "2a", 0.3779, 0, 0.9629], ["Te", "2a", 0.5367, 0, 0.7501], ["Te", "2a", 0.5475, 0, 0.5999], ["Te", "2a", 0.623, 0, 0.3132], ["Te", "2a", 0.6583, 0, 0.0248], ["Te", "2a", 0.8151, 0, 0.5342], ["Te", "2a", 0.8233, 0, 0.8104], ["Te", "2a", 0.8996, 0, 0.2464], ["Te", "2a", 0.9263, 0, 0.1014]]}}, "notes_on_the_results": {"notes": ["DFT reaches this structure both by itself and after a learned potential has taken the relaxation's first steps. No distortion of lower symmetry was looked for, except any that an order of spins or orbitals brings, so the crystal may be unstable against one.", "Through its 6 Te, each Ge shares edges with 7 to 12 Ge and 0 to 3 Sb, and corners with 4 to 5 Ge (Ge–Te–Ge 131 to 177°) and 0 to 4 Sb. Through its 6 Te, Sb1 shares faces with 2 Sb, edges with 2 Ge, and corners with 12 Ge. Through its 5 Te, Sb2 shares edges with 5 Ge and 2 Sb, and corners with 5 Ge.", "No moments survive from a start with parallel spins."]}, "run_times": {"relaxation_and_ground_state": ["The learned potential PET-MAD, first guess at the structure, which DFT may not use (26 atoms): 13 s on 4 vCPUs (AMD EPYC).", "r²SCAN+rVV10 single point, 3 runs (26 atoms): from 67 s (48 k-points, light settings) to 77 s (20 k-points, spin-polarised) on 4 vCPUs, summing to 3.6 min.", "r²SCAN+rVV10 single point (26 atoms, 48 k-points, spin-polarised, light settings): 36 s on 16 vCPUs (AMD EPYC).", "r²SCAN+rVV10 relaxation, 4 runs (26 atoms): from 59 s (40 k-points, 7 steps) to 2.7 min (144 k-points, 8 steps) on 16 vCPUs (AMD EPYC), summing to 7.4 min.", "r²SCAN+rVV10 relaxation (26 atoms, 40 k-points, 6 steps): 5 s on one H100 GPU.", "r²SCAN+rVV10 single point with band energies (26 atoms, 80 k-points, bands at 96 k-points): 84 s on 16 vCPUs (AMD EPYC).", "r²SCAN+rVV10 single point with density of states (26 atoms, 48 k-points, 384-point k-mesh for the density of states): 5 s on one H100 GPU.", "r²SCAN+rVV10+SOC single point with density of states (26 atoms, 48 k-points, 384-point k-mesh for the density of states): 11 s on one H100 GPU.", "Together these used 2.8 vCPU-hours and 21 s of an H100."]}}